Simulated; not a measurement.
{"formula": "SbXe2F9", "space_group": "Cc", "property": "spin–orbit splittings at the band edges", "method": {"name": "r²SCAN with spin–orbit coupling", "program": "dft", "known_error": "In our tests on 11 semiconductors with no atom heavier than tellurium, r²SCAN's split-off energies were typically 5% under the measured ones (in Carrier and Wei, arXiv:cond-mat/0403409), while its gaps are usually too narrow, and its spin splittings have had only one test against measurement (Sakano et al., arXiv:1205.3005)."}, "notes": ["The bands, and so the gap, were made self-consistent with spin–orbit coupling, with no atom moved.", "Coordinates of k are in the reciprocal axes of the conventional cell.", "The remaining notes are on the crystal's structure and ground state.", "In a crystal of molecules, the gap in r²SCAN+rVV10 was typically 35 to 45% narrower than by G₀W₀ in our tests.", "With spin–orbit coupling a gap in r²SCAN+rVV10 is usually too narrow, so it needn't be nearer the real one than the gap without."], "values": {"r²SCAN_gap_without_the_coupling_eV": 2.71, "r²SCAN_gap_with_the_coupling_eV": 2.53, "valence_top_at": "near k = (0.54, 0.21, 0.17)", "conduction_bottom_at": "near k = (0.08, 0, 0)", "valence_spin_splitting_meV": 35, "conduction_spin_splitting_meV": 7, "conduction_spin_splitting_coefficient_α_eV_Å": 0.09}, "structure": {"cell": {"a": 14.197, "b": 8.089, "c": 9.732, "beta": 130.21}, "sites": [["Sb", "4a", 0, 0.1249, 0], ["Xe", "4a", 0.1724, 0.4174, 0.5299], ["Xe", "4a", 0.3054, 0.0954, 0.9556], ["F", "4a", 0.0349, 0.1041, 0.5516], ["F", "4a", 0.0674, 0.1642, 0.2399], ["F", "4a", 0.0891, 0.461, 0.8068], ["F", "4a", 0.1602, 0.158, 0.0769], ["F", "4a", 0.2825, 0.2935, 0.7877], ["F", "4a", 0.3354, 0.0796, 0.6153], ["F", "4a", 0.3404, 0.3989, 0.4255], ["F", "4a", 0.4355, 0.4099, 0.2613], ["F", "4a", 0.4691, 0.1453, 0.4492]], "relaxed_in": "r²SCAN+rVV10", "starting_structure": "a calculated one from the Materials Project"}, "ground_state": {"method": "r²SCAN+rVV10", "program": "dft", "energy_above_hull_meV_per_atom": 0, "magnetic_order": "none"}, "notes_on_the_results": {"notes": ["Without the coupling, neither edge is a threefold level that lies clear of the other bands, so no split-off energy is given.", "Spins at the valence edge: the band's two branches lie 35 meV apart. The edge is a valley away from the k-points at which time reversal makes them meet, so it has no linear coefficient. Of such points the band comes nearest to the edge at the zone-boundary point k = (1, 0, 0), 18 meV lower, near which its branches part by 2αk, with α of 0.12 eV Å along [0 1 0], 0.07 along [3 0 −2], and next to nothing at right angles to both.", "Spins at the conduction edge: the band's two branches lie 7.1 meV apart. The edge lies 0.048 Å⁻¹ from Γ, where time reversal makes them meet, and under 1 meV lower than the band there. Near Γ they part by 2αk, with a linear coefficient α of 0.09 eV Å roughly along [2 0 3], 0.06 along [0 1 0], and next to nothing at right angles to both. The spins mix Rashba's pattern with Dresselhaus's. Their component along any one axis makes up at most 68% of their squared length, with each direction of k weighted by its splitting squared. Rashba's pattern makes up 79% of the spins' squared length, with the same weights."]}, "run_times": {"this_property": ["r²SCAN single point (24 atoms, 3×3×3 k-mesh): 23 s on 4 vCPUs (Intel Xeon).", "r²SCAN single point (24 atoms, 96 k-points): 19 s on 16 vCPUs (Intel Xeon).", "r²SCAN single point with band energies, 2 runs (24 atoms, 3×3×3 k-mesh): 23 s (bands at 73 k-points) and 23 s (bands at 29 k-points) on 16 vCPUs (Intel Xeon).", "r²SCAN+SOC single point with band energies (24 atoms, 3×3×3 k-mesh, with a search for the band edges over many further k-points): 1.7 min on 16 vCPUs (Intel Xeon).", "Together these used 46 vCPU-minutes."]}}